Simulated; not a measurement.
{"formula": "SiO2", "space_group": "C2/m", "property": "spin–orbit splittings at the band edges", "method": {"name": "r²SCAN with spin–orbit coupling", "program": "dft", "known_error": "In our tests on 11 semiconductors with no atom heavier than tellurium, r²SCAN's split-off energies were typically 5% under the measured ones (in Carrier and Wei, arXiv:cond-mat/0403409), while its gaps are usually too narrow, and its spin splittings have had only one test against measurement (Sakano et al., arXiv:1205.3005)."}, "notes": ["The bands, and so the gap, were made self-consistent with spin–orbit coupling, with no atom moved.", "The crystal has an inversion, which with time reversal keeps every level twofold, so no band's spins are split.", "Coordinates of k are in the reciprocal axes of the conventional cell.", "The remaining notes are on the crystal's structure and ground state.", "The gap in r²SCAN is typically 20 to 30% too narrow, by our tests."], "caution": "The crystal's structure or ground state is in some doubt; see the notes after the results.", "structure": {"cell": {"a": 9.624, "b": 30.754, "c": 7.356, "beta": 91.68}, "sites": [["Si", "4g", 0, 0.0808, 0], ["Si", "8j", 0.0089, 0.2294, 0.2857], ["Si", "8j", 0.1208, 0.0496, 0.3689], ["Si", "8j", 0.1602, 0.378, 0.5269], ["Si", "8j", 0.1898, 0.1525, 0.8323], ["Si", "8j", 0.1967, 0.3014, 0.8208], ["O", "4h", 0, 0.0666, 0.5], ["O", "4h", 0, 0.2384, 0.5], ["O", "4h", 0, 0.3921, 0.5], ["O", "4i", 0.1624, 0, 0.419], ["O", "8j", 0.0643, 0.0507, 0.1605], ["O", "8j", 0.0635, 0.1835, 0.7638], ["O", "8j", 0.0654, 0.2691, 0.8203], ["O", "8j", 0.1241, 0.1101, 0.9241], ["O", "8j", 0.1684, 0.2272, 0.2272], ["O", "8j", 0.174, 0.339, 0.6715], ["O", "8j", 0.2127, 0.3225, 0.0204], ["O", "8j", 0.2178, 0.3617, 0.3354], ["O", "8j", 0.2458, 0.4196, 0.6018]], "relaxed_in": "r²SCAN", "starting_structure": "a calculated one from the Materials Project"}, "values": {"r²SCAN_gap_without_the_coupling_eV": 6.43, "r²SCAN_gap_with_the_coupling_eV": 6.43, "valence_top_at": "near k = (0.33, 0, −0.5)", "conduction_bottom_at": "Γ", "valence_spin_splitting_meV": 0, "valence_spin_splitting_coefficient_α_eV_Å": 0, "conduction_spin_splitting_meV": 0, "conduction_spin_splitting_coefficient_α_eV_Å": 0}, "measured": ["Measured on SiO2 (phase not stated): band gap 9.0 eV (indirect).", "Measured on SiO2 (phase not stated): band gap 9.0 eV (300 K)."], "ground_state": {"method": "r²SCAN", "program": "dft", "energy_above_hull_meV_per_atom": 15, "magnetic_order": "none"}, "notes_on_the_results": {"notes": ["Without the coupling, neither edge is a threefold level that lies clear of the other bands, so no split-off energy is given.", "The remaining notes are on the crystal's structure and ground state.", "The crystal lies 15 meV per atom above another structure of this formula, a measured one (COD 9005017) in space group P3_221."]}, "run_times": {"this_property": ["r²SCAN+SOC single point with band energies (66 atoms, 10 k-points, with a search for the band edges over many further k-points): 56 s on 16 vCPUs (AMD EPYC)."]}}